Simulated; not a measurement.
{"film": "amorphous In–Ga oxide (In:Ga = 3:1)", "defect": "an oxygen vacancy", "method": "Plane-wave PAW DFT in VASP 6.6.1, with the potentials In_d, Ga_d_GW, Zn, O and H, at 450 eV, in a periodic amorphous cell of about 72 metal atoms, made self-consistent at the one k-point (¼, ¼, ¼). Each run begins with a rough one in PBEsol, which in a charged cell gives a BRMIX warning, as it starts from neutral atoms. Every run is a single point at a structure that r²SCAN relaxed in our DFT code, in a cell that a learned potential had quenched. A defect's structure is a minimum from a search about one site. It needn't be the lowest there, nor its charge the stable one. The cell has one defect for about 100 O, and a uniform background cancels any charge. Its O are matched to the perfect film's by the least movement, which also names any vacant site, and a distance from the defect is from the nearest of that site and its H. r²SCAN and LAK are meta-GGAs, and HSE06 is a screened hybrid. A quadrupole coupling, as NMR sees it, is C_Q = eQV_zz/h, where V_zz is the largest principal value in size of the electric field gradient at the nucleus, with the atoms at rest and no spin. η is that tensor's asymmetry, from 0 to 1, and near 1 the sign of C_Q means little. Q is 2.85783 for ²H, −25.58 for ¹⁷O, 772 for ¹¹⁵In, 107 for ⁷¹Ga and 122 for ⁶⁷Zn, in mb (Pyykkö, Mol. Phys. 116, 1328, 2018), the last good to 8%. The cores are frozen, so their polarisation is left out. The atoms described are any H, any hydroxyl's O, the nearest metal to any H on metal and, where electrons are trapped, the nearby metal or pair of metals whose spheres gain most s electrons in r²SCAN. Beside an H, those must also match the metals that hold the electrons in our DFT code. If that leaves no O or no metal, the most changed one is added, which is that within 4 Å whose 1s level the defect moves most, up or down. In, Ga and Zn count as bonded to O within 2.65, 2.35 and 2.5 Å, and to H within 2.45, 2.2 and 2.25, and H to O within 1.3.", "film's_making": "The film is modelled by 8 cubic, periodic and stoichiometric cells of 180 atoms, with no surface and no hydrogen of their own. A learned potential cooled each from a melt, at 10 K/ps from 1,900 to 700 K, at no pressure. r²SCAN relaxed the cells to zero pressure, though a cube keeps a shear stress of about 1 GPa, and aged them: it put a vacancy (neutral, and +2) or a proton at each O, or a hydride beside each metal atom, relaxed, undid that and relaxed again, and kept any form that was over 0.04 eV lower with no O–O or metal–metal bond. A wider search can still find lower ones. A sputtered or ALD film isn't made so, and its structure may differ.", "known_errors": "Against PySCF's r²SCAN with all electrons in 11 small molecules, the gradients at In, Ga and Zn were on average 10 to 12% too small with the usual potentials, and 2 to 4% with semicore ones, which free the next s and p shells. With either they were about 4% too small at O, and 3% too large at H. In four cells of amorphous InGaZnO₄, semicore potentials raised In's by 10%, Ga's by 9% and Zn's by 4%. No value here is corrected for that. In five defects' cells with the usual potentials, a cutoff of 600 eV or four k-points moved an element's in r²SCAN by under 1% on average. No larger cell was tried, and no second code has repeated a film.", "lab_check": "Against seven measured couplings of Zn, Ga and O in crystalline oxides and hydroxides, r²SCAN's median miss was 20%, which misses our bar of 15%, LAK's 20% and HSE06's 18%. r²SCAN's were 20 to 26% too small at three Ga, 43% at the one Zn, and up to 17% too large at three O. With semicore potentials, which we tried afterwards, its median miss was 18%. We found none at In or H, or in a film.", "series": "Quadrupole couplings: oxygen vacancies in amorphous In–Ga oxide (In:Ga = 3:1)", "cell": {"name": "cell 2, site 144", "atoms_with_no_defect": "In54 Ga18 O108", "side_Å": 13.36, "film's_density_g/cm³": 6.51}, "charge": "+2", "metals_about_the_vacant_site_in_the_perfect_film": "In3Ga", "atoms_within_4_Å_of_the_defect_or_described_below,_by_their_numbers_in_this_cell,_xyz_in_Å": "the vacant site: 0.00 0.00 0.00; In 8: 1.88 -1.32 0.64; O 139: 0.11 -2.27 0.77; In 33: -1.40 -1.88 -0.56; O 89: 2.40 0.62 0.02; In 13: -0.85 2.37 0.87; O 112: -1.41 2.00 -1.11; O 159: 1.22 0.76 -2.64; Ga 66: 2.04 1.78 -1.38; O 146: 0.99 3.00 -0.47; O 98: -2.93 -0.57 -1.20; O 78: -2.39 -1.51 1.57; O 93: 0.32 2.09 2.50; O 104: -0.66 -2.02 -2.57; O 109: 0.72 -0.92 3.20; O 133: 2.55 -1.85 -1.32; Ga 62: -2.63 1.03 -2.06; In 3: 1.29 -1.24 -3.08; O 111: -2.82 1.90 1.46; In 10: -0.91 -2.20 2.98; Ga 65: 0.10 0.75 3.75", "about_this_form": ["The film doesn't go back once this defect is undone, so its changes include a lasting rearrangement."], "nuclei": [{"nucleus": "¹⁷O of atom 109", "is": "the most changed O within 4 Å", "neighbours_(and_how_many_O_each_metal_has)": "Ga at 1.86 Å (4 O), In at 2.09 Å (6 O), In at 2.15 Å (6 O)", "from_the_defect_Å": 3.41, "in_the_perfect_film": "Ga at 1.90 Å (4 O), In at 2.13 Å (6 O), In at 2.13 Å (5 O), In at 2.49 Å (6 O)", "moved_from_there_Å": 0.14, "in_the_perfect_film_in_r²SCAN": {"C_Q_MHz": -2.38, "η": 0.97}, "C_Q_MHz": {"r²SCAN": 3.52, "LAK": 3.23, "HSE06": 3.77}, "η": {"r²SCAN": 0.64, "LAK": 0.69, "HSE06": 0.6}}, {"nucleus": "⁷¹Ga of atom 65", "is": "the most changed metal within 4 Å", "neighbours": "O at 1.81, 1.85, 1.86 and 1.86 Å; nearest metal Ga at 3.15 Å", "from_the_defect_Å": 3.82, "in_the_perfect_film": "O at 1.81, 1.84, 1.85 and 1.90 Å; nearest metal Ga at 3.19 Å", "moved_from_there_Å": 0.07, "in_the_perfect_film_in_r²SCAN": {"C_Q_MHz": -11.2, "η": 0.82}, "C_Q_MHz": {"r²SCAN": -10.4, "LAK": -10.4, "HSE06": -10.8}, "η": {"r²SCAN": 0.73, "LAK": 0.73, "HSE06": 0.72}}], "other_atoms_within_4_Å": {"columns": "the atom (and its neighbours), its distance from the defect in Å, C_Q in MHz in the perfect film in r²SCAN, the same here in r²SCAN, LAK and HSE06, and η here in r²SCAN", "rows": ["In 8 (4 O, was 6 O) 2.39 -288 -321 -315 -341 0.99", "O 139 (In3, was In4) 2.40 2.93 5.49 5.06 5.76 0.54", "In 33 (5 O, was 6 O) 2.41 -66 -243 -240 -260 0.65", "O 89 (In2Ga, was In3Ga) 2.48 -2.29 4.60 4.24 4.85 0.93", "In 13 (5 O, was 6 O) 2.66 304 -267 -264 -284 0.87", "O 112 (In2Ga) 2.69 5.04 5.45 5.05 5.68 0.88", "O 159 (In2Ga) 3.01 4.65 5.19 4.73 5.48 0.72", "Ga 66 (4 O) 3.03 -18.9 17.0 17.1 17.6 0.80", "O 146 (In3Ga) 3.20 2.75 -2.94 -2.83 -3.01 0.68", "O 98 (In2Ga) 3.21 4.60 5.19 4.85 5.45 0.47", "O 78 (In4) 3.24 -2.90 -2.05 -1.86 -2.18 0.53", "O 93 (InGa2) 3.27 5.62 5.99 5.57 6.23 0.45", "O 104 (In4, was In3) 3.33 -3.68 -2.81 -2.65 -2.91 0.94", "O 133 (In4) 3.42 -2.63 -2.11 -1.97 -2.23 0.65", "Ga 62 (4 O) 3.49 13.9 17.0 17.1 17.8 0.60", "In 3 (5 O) 3.56 -273 -315 -313 -333 0.70", "O 111 (In3) 3.70 4.36 4.21 3.82 4.47 0.84", "In 10 (6 O) 3.81 -73 149 148 154 0.98"]}, "run_times": ["r²SCAN ground state, with core levels and field gradients, in VASP, 2 runs (179 to 180 atoms): 739 to 839 s each on 16 vCPUs (AMD EPYC).", "LAK ground state, with core levels and field gradients, in VASP (179 atoms): 523 s on 16 vCPUs (AMD EPYC).", "HSE06 ground state, with core levels and field gradients, in VASP (179 atoms): 4,226 s on 16 vCPUs (AMD EPYC)."]}